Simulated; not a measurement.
{"formula": "MgCuSn2As4", "space_group": "I-4", "property": "relaxed structure and formation energy", "method": {"name": "r²SCAN+rVV10", "program": "dft"}, "notes": ["A learned potential took the relaxation's first steps, and DFT finished it. No distortion of lower symmetry was looked for, except any that an order of spins or orbitals brings, so the crystal may be unstable against one.", "The values with spin–orbit coupling rest on a further run, with no atom moved. All the others leave it out.", "The hull is built from a list of measured and predicted phases of these elements, in the same method. Most of those were relaxed by a learned potential and then loosely by DFT, which in a few left the potential's cell as it was.", "In our tests the cohesive energies of 22 transition metals missed by 0.4 eV per atom on average, and a compound carries its elements' errors in proportion.", "The states at the Fermi level are averaged over about 0.1 eV.", "A label such as Sn1 counts that element's sites, in the structure's order.", "Our list of phases has no other structure of this formula, so none was compared."], "values": {"formation_energy_eV_per_atom": -0.176, "energy_above_hull_meV_per_atom": 63, "cohesive_energy_eV_per_atom": 3.32, "band_gap_eV": 0.0, "states_at_fermi_level_per_eV_per_atom": 0.43, "unenhanced_sommerfeld_coefficient_mJ_per_K2_per_mol_of_atoms": 1.01, "density_g_per_cm3": 5.1, "volume_Å3_per_atom": 25.44, "magnetic_order": "none", "formation_energy_with_spin_orbit_eV_per_atom": -0.175, "band_gap_with_spin_orbit_eV": 0.0, "states_at_fermi_level_with_spin_orbit_per_eV_per_atom": 0.43, "dimensions_of_bonding": 3, "is_polar": false, "nearest_neighbours_Å": {"Cu–As": 2.36, "Mg–As": 2.59, "Sn–As": 2.62}, "neighbours": {"Mg": "4 As at 2.59 Å [MgAs₄ tetrahedron]", "Cu": "4 As at 2.36 Å [CuAs₄ tetrahedron]", "Sn1": "4 As at 2.62 Å [SnAs₄ tetrahedron]", "Sn2": "4 As at 2.63 Å [SnAs₄ tetrahedron, angles 106 to 117°]", "As": "1 Cu at 2.36 Å, 1 Mg at 2.59 Å and 2 Sn at 2.62 and 2.63 Å"}, "lowest_mixture_of_other_formulas": [{"formula": "CuSn2As3", "space_group": "Cc", "share_of_atoms": 0.429, "formation_energy_eV_per_atom": -0.093, "structure_is_from": "Alexandria"}, {"formula": "MgSnAs2", "space_group": "I-42d", "share_of_atoms": 0.429, "formation_energy_eV_per_atom": -0.402, "structure_is_from": "the Materials Project"}, {"formula": "MgAs4", "space_group": "P4_12_12", "share_of_atoms": 0.089, "formation_energy_eV_per_atom": -0.303, "structure_is_from": "the Materials Project"}, {"formula": "Cu", "share_of_atoms": 0.054}], "energy_above_that_mixture_meV_per_atom": 63}, "structure": {"cell": {"a": 5.882, "c": 11.766}, "sites": [["Mg", "2a", 0, 0, 0], ["Cu", "2c", 0, 0.5, 0.25], ["Sn", "2b", 0, 0, 0.5], ["Sn", "2d", 0, 0.5, 0.75], ["As", "8g", 0.2289, 0.2675, 0.1327]], "relaxed_in": "r²SCAN+rVV10", "before_relaxation": {"source": "a calculated one from the Open Quantum Materials Database", "space_group": "I-4", "cell": {"a": 5.958, "c": 11.912}, "sites": [["Mg", "2a", 0, 0, 0], ["Cu", "2c", 0, 0.5, 0.25], ["Sn", "2b", 0, 0, 0.5], ["Sn", "2d", 0, 0.5, 0.75], ["As", "8g", 0.2283, 0.2674, 0.1326]]}}, "notes_on_the_results": {"notes": ["Through its 4 As, Mg shares corners with 4 Cu and 8 Sn. Through its 4 As, Cu shares corners with 4 Mg and 8 Sn. Through its 4 As, each Sn shares corners with 4 Mg, 4 Cu and 4 Sn (Sn–As–Sn 105°).", "The formation energy is relative to hcp Mg, fcc Cu, grey Sn and grey As.", "No lower state came from starting with parallel or opposed spins."], "on_the_method": {"known_error": "On compounds with a large volume per atom in our tests, it missed measured formation enthalpies by 0.06 eV per atom and volumes by 1.7% on average. Its competing phases and elements may have used any of our builds. Put on one zero, their energies agreed within 0.13 meV per atom in nine of ten, but about one magnetic run in fifty ended in another state."}}, "run_times": {"relaxation_and_ground_state": ["The learned potential PET-MAD, first guess at the structure, which DFT may not use (8 atoms): 9 s on 4 vCPUs (Intel Xeon).", "r²SCAN+rVV10 single point, 5 runs (8 atoms): from 9 s (144 k-points, light settings) to 19 s (432 k-points) on 4 vCPUs (AMD EPYC), summing to 72 s.", "r²SCAN+rVV10 single point, 2 runs (16 atoms, 72 k-points, spin-polarised, light settings): 13 to 15 s each on 16 vCPUs (AMD EPYC).", "r²SCAN+rVV10 relaxation (8 atoms, 200 k-points, 5 steps): 12 s on 16 vCPUs (AMD EPYC).", "r²SCAN+rVV10 single point with band energies (8 atoms, 245 k-points, bands at 150 k-points): 10 s on 16 vCPUs (AMD EPYC).", "r²SCAN+rVV10 single point with density of states (8 atoms, 5×5×5 k-mesh, 10×10×10 k-mesh for the density of states): 12 s on 16 vCPUs (AMD EPYC).", "r²SCAN+rVV10+SOC single point with density of states (8 atoms, 5×5×5 k-mesh, 10×10×10 k-mesh for the density of states): 35 s on 16 vCPUs (AMD EPYC).", "Together these used 31 vCPU-minutes."]}}